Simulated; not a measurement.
{"formula": "K2Si4O9", "space_group": "P6_3/m", "property": "relaxed structure and ground state", "method": {"name": "optB86b-vdW", "program": "VASP 6.6.1", "in_general": "The crystal is relaxed with density functional theory in VASP, a plane-wave PAW code, using optB86b-vdW, a nonlocal van der Waals functional, with spin. DFT starts from a learned potential's guess (PET-MAD or PET-OMat) where that lies near the starting structure, and from the starting structure too where the guess goes far. A few collinear magnetic orders are tried wherever a moment survives, and the relaxation keeps the starting symmetry unless such an order lowers it. All this is at 0 K, for perfectly ordered crystals, without zero-point energy, spin–orbit coupling or a Hubbard U. VASP gives the energies, forces and stresses, and our own optimiser moves the atoms and the cell, with the stress corrected for the finite cutoff."}, "structure": {"cell": {"a": 6.624, "c": 9.59}, "sites": [["K", "4f", "1/3", "2/3", 0.0569], ["Si", "2b", 0, 0, 0], ["Si", "6h", 0.3644, 0.1289, 0.25], ["O", "6h", 0.4876, 0.4169, 0.25], ["O", "12i", 0.0169, 0.7855, 0.6056]], "relaxed_in": "optB86b-vdW", "starting_structure": "a measured one from the Crystallography Open Database", "before_relaxation": {"space_group": "P6_3/m", "cell": {"a": 6.612, "c": 9.51}, "sites": [["K", "4f", "1/3", "2/3", 0.0578], ["Si", "2b", 0, 0, 0], ["Si", "6h", 0.3653, 0.1319, 0.25], ["O", "6h", 0.4915, 0.4181, 0.25], ["O", "12i", 0.023, 0.7909, 0.6061]]}}, "values": {"volume_Å3_per_atom": 12.15, "density_g_per_cm3": 3.05, "formation_energy_eV_per_atom": -2.769, "band_gap_eV": 4.83, "least_direct_gap_eV": 5.12, "magnetic_order": "none"}, "measured": ["Measured at an unlisted temperature: a = 6.612 Å and c = 9.510 Å (Swanson and Prewitt, American Mineralogist 68, 581, 1983; COD 9000877). That crystal was made under high pressure. The relaxed volume is 1.2% larger. In the measured cell, the relaxed fractional coordinates put every atom within 0.04 Å of its measured place."], "notes_on_the_results": {"notes": ["Relaxed K₂Si₄O₉: space group P6_3/m, 30 atoms in the primitive cell, 12.15 Å³ per atom, 3.05 g/cm³", "Neighbours: K has 12 O at 2.76 to 3.32 Å. Si1 has 6 O at 1.79 Å [SiO₆ octahedron]. Si2 has 4 O (2 at 1.61, 1 at 1.66 and 1 at 1.67 Å) [SiO₄ tetrahedron, angles 103 to 119°]. O1 has 2 Si at 1.66 and 1.67 Å (134° apart) and 4 K (2 at 2.98 and 2 at 3.32 Å). O2 has 2 Si at 1.61 and 1.79 Å (140° apart) and 2 K at 2.76 and 3.02 Å. The shortest Si–Si distance is 3.07 Å, K–Si 3.43 Å and K–K 3.70 Å.", "Formation energy: −2.769 eV per atom, from bcc K (space group Im-3m), Si (space group Fd-3m) and O₂ molecules.", "Magnetism: no moments survive from a start with parallel spins.", "Band gap (optB86b-vdW): 4.83 eV, indirect, from M to Γ. The least direct gap is 5.12 eV, at Γ."]}, "run_times": {"this_calculation": ["The learned potential PET-MAD, first guess at the structure, which DFT may not use (30 atoms): 11 s on 4 vCPUs (AMD EPYC).", "VASP, optB86b-vdW single point, 2 runs (30 atoms): 68 s (100 k-points) and 94 s (18 k-points, spin-polarised, light settings) on 32 vCPUs (AMD EPYC).", "The learned potential PET-OMat, finite-difference Hessian to precondition DFT's relaxation (30 atoms): 12 s on 4 vCPUs (Intel Xeon).", "VASP, optB86b-vdW relaxation (30 atoms, 18 k-points, 3 steps): 2.6 min on 32 vCPUs (Intel Xeon).", "VASP, optB86b-vdW single point with band energies (30 atoms, 48 k-points, bands at 84 k-points): 3.4 min on 32 vCPUs (AMD EPYC).", "Together these used 4.6 vCPU-hours."]}}